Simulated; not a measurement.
{"subject": "rutile GeO₂ with Zr on 6.25% of the Ge sites (2.2×10²¹ cm⁻³)", "series": ["Dopants on 6.25% of the Ge sites of rutile GeO₂ (2.2×10²¹ cm⁻³)", "Zr on Ge in rutile GeO₂"], "host": {"name": "rutile GeO₂", "space_group": "P4_2/mnm", "conventional_vectors_ang": {"a": [4.412, 0.0, 0.0], "b": [0.0, 4.412, 0.0], "c": [0.0, 0.0, 2.87]}, "about": "Its lattice was relaxed beforehand in our DFT code, with r²SCAN.", "conduction_edge_at": "Γ", "valence_edge_at": "Γ"}, "cell": {"about": "One neutral dopant in a periodic cell with the undoped lattice, so the dopants form an ordered array, all of them substitutional, with no pairs, clusters or compensating defects. It doesn't show whether so much can be dissolved, or how much of it would be active in a real sample. In particular, one neutral dopant can't form a negative DX centre by taking another's electron.", "formula": "Ge15O32Zr", "nearest_dopants_apart_ang": 8.5, "vectors_ang": [[4.412, 4.412, 5.74], [-4.412, 4.412, -5.74], [-4.412, 4.412, 5.74]]}, "structure": {"method": "r²SCAN in VASP 6.6.1 (our patched build), on a k-mesh of 3×3×3, through Γ, with our own optimiser. PBEsol first relaxed 6 starts with no symmetry in a cell of 72 atoms: the dopant on its site, with its neighbours moved out or in, with a bond broken in either of two ways, and shaken. r²SCAN then relaxed the lowest few there, each with the symmetry that it nearly had, and the best once more with no symmetry and a bond stretched. The lowest, and up to three others that might be lower at this concentration, were then relaxed in this cell. A form with less symmetry is taken only if it's lower by about 0.03 eV. In r²SCAN, a dopant whose valence differs from the replaced atom's began with a moment, and unless one is given lost it, or was lower without it. A hybrid's own relaxation, which wasn't run, might trap a carrier that this leaves free.", "site": "Ge site, beside 6 O", "point_group": "mmm", "keeps_the_site's_symmetry": true, "dopant's_move_ang": 0.0, "bonds_ang": ["O 2.028", "O 2.028", "O 2.028", "O 2.028", "O 2.038", "O 2.038"], "the_replaced_atom's_bonds_ang": ["O 1.878", "O 1.878", "O 1.878", "O 1.878", "O 1.908", "O 1.908"], "atoms_near_the_dopant_ang": ["Zr 0.000 0.000 0.000", "O -0.899 0.899 1.579", "O -0.899 0.899 -1.579", "O 0.899 -0.899 1.579", "O 0.899 -0.899 -1.579", "O 1.441 1.441 0.000", "O -1.441 -1.441 0.000", "Ge 0.000 0.000 -2.921", "Ge 0.000 0.000 2.921", "O -3.025 1.322 0.000", "O -1.322 3.025 0.000", "O 3.025 -1.322 0.000", "O 1.322 -3.025 0.000", "O 1.349 1.349 -2.858", "O 1.349 1.349 2.858", "O -1.349 -1.349 2.858", "O -1.349 -1.349 -2.858", "Ge -2.218 2.218 1.453", "Ge -2.218 2.218 -1.453", "Ge 2.218 -2.218 1.453", "Ge 2.218 -2.218 -1.453", "Ge 2.250 2.250 1.441", "Ge 2.250 2.250 -1.441", "Ge -2.250 -2.250 1.441", "Ge -2.250 -2.250 -1.441", "O 0.875 3.571 1.433", "O 3.571 0.875 1.433", "O 0.874 3.571 -1.433", "O 3.571 0.875 -1.433", "O -3.571 -0.874 1.433", "O -0.875 -3.571 1.433", "O -3.571 -0.874 -1.433", "O -0.875 -3.571 -1.433"]}, "lattice_strain": {"method": "r²SCAN in VASP 6.6.1 (our patched build): the doped cell's stress, less the undoped cell's and corrected for the plane waves' cutoff and the forces left on its atoms, over the host's stiffness. This is the strain that would free the cell, to first order, averaged over the dopant's orientations. It includes the free carriers' own effect. The bands below are at the undoped lattice, and the gap's further change is the undoped host's under this strain, in r²SCAN.", "known_error": "Against measured lattices, for 17 dopants in Si, Ge, diamond, GaAs, GaSb and two oxides, the median error in the strain over the dopants' density was 0.25 Å³, or 9%, with every sign right, which passed our check. In those oxides, Nb's in SrTiO₃ was 1% too large, and Sn's in In₂O₃ 37% too small. It has no layered host.", "mean_linear_strain_percent": 0.821, "by_axis_percent": {"across c": 0.746, "along c": 0.97}, "linear_strain_over_the_dopants'_density_ang3": 3.67, "gap's_further_change_eV": -0.348}, "bands": {"method": "Each method is a self-consistent run in VASP 6.6.1 (our patched build) on the structure above, with a Gaussian smearing of 0.08 eV and no spin–orbit coupling. Our own script unfolds its orbitals by projecting them on the host's Bloch states. A doped cell's band edge is where most of the weight of the host's edge state has gone, so the dopant's own states may lie in the gap beyond it. Where the dopant splits degenerate states, an edge or valley is the mean of those that fold onto one k-point of the cell. Changes are from the same cell with no dopant, and an edge's own shift is against the mean potential at the cores of the host's atoms beyond the dopant's neighbours. A share on an atom is that of the weight within all the atoms' spheres. Carriers count as free where over half of their orbital (or 35%, if that gives a whole number of them) lies on the host's few states nearest the edge, or nearly all on its nearest dozen, and the edge itself holds some. Two filled orbitals that share one such state evenly count as one. The plane waves reach 430 eV, with the PAW files Ge_d_GW, O_GW and Zr_sv. The array folds host states near the conduction edge onto each other, and the dopant's self-consistent potential mixes them. The scattering potential is the root-mean-square matrix element between those that first become nearly level, about 1.89 eV from the edge and 0.90 Å⁻¹ apart, times the cell's volume. Where a second band is nearly level at the same wavevector, the mean includes the element with it too, which may be zero by symmetry. In the Born approximation the rate of scattering between them goes as its square. It isn't a mobility, and says nothing of scattering between other states. It's left out where the dopant mixes them strongly with further levels. Levels are from the doped cell's valence edge, and their ranges are over the k-points that were run. The dopant's own are the states with over a quarter of their weight on it, within the energies that were looked at.", "known_error": "For 11 isovalent dopants in tetrahedral hosts and In₂O₃, HSE06's change of gap, with the lattice free, always had the measured sign, and a median error of 0.02 eV, or 18% (15 to 34% in the meta-GGAs). It missed our check on the differences between one host's dopants. In our tests on F in ZnO and Al in Si, a cutoff of 620 eV with finer grids moved the meta-GGAs' change of gap, Fermi level and mass by at most 1%. For Al in 54 atoms of Si, a finer k-mesh moved HSE06's by 3%, 1% and under 1%. The array's shape matters. For 147 dopants in two shapes of cell, scaled to one concentration, r²SCAN's change of gap differed by a median of 0.012 eV (28% of it), and for one in ten by over 0.04 eV, or more than its own size.", "HSE06, a screened hybrid": {"k_mesh": "2×2×2, shifted off Γ", "spin": "It was run without spin.", "outcome": "It gives no free carriers.", "undoped_gap_eV": 3.719, "gap_change_eV": 0.334, "conduction_edge": {"shift_eV": 0.327, "weight_kept_percent": 88, "on_the_dopant_percent": 0.5}, "valence_edge": {"shift_eV": -0.007, "weight_kept_percent": 98, "on_the_dopant_percent": 0.1}, "gap_between_the_cell's_filled_and_empty_bands_at_the_k_points_run_eV": 4.052, "conduction_band_at_the_level_that_one_electron_for_each_dopant_would_reach": {"slope_over_the_undoped_band's": 0.9, "with_only_the_seven_nearest_put_down_to_the_array": 0.86, "with_the_array's_own_slowing": 0.81, "weight_kept_percent": 78, "on_the_dopant_percent": 6.9, "mostly_in_its_shell": "d", "on_the_replaced_atom_when_undoped_percent": 3.4}, "dopant's_own_levels": [{"shell": "d", "lies": "in the conduction band", "mean_eV": 5.74, "range_eV": [5.72, 5.79], "filled_percent": 0, "on_the_dopant_percent": 67}, {"shell": "d", "lies": "in the conduction band", "mean_eV": 6.48, "filled_percent": 0, "on_the_dopant_percent": 55}, {"shell": "d", "lies": "in the conduction band", "mean_eV": 6.93, "range_eV": [6.89, 6.99], "filled_percent": 0, "on_the_dopant_percent": 70}], "energies_looked_at_eV": [-1.2, 7.6]}, "r²SCAN, a meta-GGA": {"k_mesh": "6×6×6, shifted off Γ", "spin": "It was run without spin.", "outcome": "It gives no free carriers.", "undoped_gap_eV": 2.453, "gap_change_eV": 0.339, "conduction_edge": {"shift_eV": 0.325, "weight_kept_percent": 88, "on_the_dopant_percent": 0.6}, "valence_edge": {"shift_eV": -0.014, "weight_kept_percent": 98, "on_the_dopant_percent": 0.1}, "gap_between_the_cell's_filled_and_empty_bands_at_the_k_points_run_eV": 2.792, "conduction_band_at_the_level_that_one_electron_for_each_dopant_would_reach": {"slope_over_the_undoped_band's": 0.88, "with_only_the_seven_nearest_put_down_to_the_array": 0.84, "with_the_array's_own_slowing": 0.79, "weight_kept_percent": 76, "on_the_dopant_percent": 8.3, "mostly_in_its_shell": "d", "on_the_replaced_atom_when_undoped_percent": 3.3}, "scattering_potential_for_electrons_eV_ang3": 20.0, "dopant's_own_levels": [{"shell": "d", "lies": "in the conduction band", "mean_eV": 4.41, "range_eV": [4.28, 4.61], "filled_percent": 0, "on_the_dopant_percent": 62}, {"shell": "d", "lies": "in the conduction band", "mean_eV": 5.42, "range_eV": [4.87, 5.89], "filled_percent": 0, "on_the_dopant_percent": 62}], "energies_looked_at_eV": [-1.2, 6.3]}, "TASK, a meta-GGA made for band gaps": {"k_mesh": "6×6×6, shifted off Γ", "spin": "It was run without spin.", "outcome": "It gives no free carriers.", "undoped_gap_eV": 3.378, "gap_change_eV": 0.34, "conduction_edge": {"shift_eV": 0.314, "weight_kept_percent": 88, "on_the_dopant_percent": 0.6}, "valence_edge": {"shift_eV": -0.026, "weight_kept_percent": 98, "on_the_dopant_percent": 0.1}, "gap_between_the_cell's_filled_and_empty_bands_at_the_k_points_run_eV": 3.718, "conduction_band_at_the_level_that_one_electron_for_each_dopant_would_reach": {"slope_over_the_undoped_band's": 0.8, "with_only_the_seven_nearest_put_down_to_the_array": 0.75, "with_the_array's_own_slowing": 0.7, "weight_kept_percent": 65, "on_the_dopant_percent": 15.0, "mostly_in_its_shell": "d", "on_the_replaced_atom_when_undoped_percent": 3.5}, "scattering_potential_for_electrons_eV_ang3": 19.0, "dopant's_own_levels": [{"shell": "d", "lies": "in the conduction band", "mean_eV": 5.79, "range_eV": [5.08, 6.4], "filled_percent": 0, "on_the_dopant_percent": 65}], "energies_looked_at_eV": [-1.2, 7.2]}, "LAK, a meta-GGA made for gaps and bonding": {"k_mesh": "6×6×6, shifted off Γ", "spin": "It was run without spin.", "outcome": "It gives no free carriers.", "undoped_gap_eV": 2.866, "gap_change_eV": 0.343, "conduction_edge": {"shift_eV": 0.328, "weight_kept_percent": 88, "on_the_dopant_percent": 0.5}, "valence_edge": {"shift_eV": -0.016, "weight_kept_percent": 98, "on_the_dopant_percent": 0.1}, "gap_between_the_cell's_filled_and_empty_bands_at_the_k_points_run_eV": 3.21, "scattering_potential_for_electrons_eV_ang3": 14.0, "dopant's_own_levels": [{"shell": "d", "lies": "in the conduction band", "mean_eV": 4.6, "range_eV": [4.5, 4.76], "filled_percent": 0, "on_the_dopant_percent": 68}, {"shell": "d", "lies": "in the conduction band", "mean_eV": 5.57, "range_eV": [5.15, 5.81], "filled_percent": 0, "on_the_dopant_percent": 67}], "energies_looked_at_eV": [-1.2, 6.7]}}, "run_times": ["PBEsol relaxation of a doped cell in VASP, 6 runs (72 atoms): 240 to 568 s each on 8 vCPUs (AMD EPYC, Intel Xeon).", "r²SCAN relaxation of a doped cell in VASP, 3 runs (72 atoms): 742 to 3,746 s each on 32 vCPUs (Intel Xeon).", "r²SCAN relaxation of a doped cell in VASP (48 atoms): 849 s on 16 vCPUs (Intel Xeon).", "r²SCAN stress of the doped cell in VASP (48 atoms): 718 s on 32 vCPUs (AMD EPYC).", "r²SCAN stress of the undoped cell in VASP (48 atoms): 935 s on 32 vCPUs (AMD EPYC).", "r²SCAN bands of the doped cell in VASP (48 atoms): 1,105 s on 32 vCPUs (AMD EPYC).", "r²SCAN bands of the undoped cell in VASP (48 atoms): 653 s on 32 vCPUs (AMD EPYC).", "TASK bands of the doped cell in VASP (48 atoms): 973 s on 32 vCPUs (AMD EPYC).", "TASK bands of the undoped cell in VASP (48 atoms): 643 s on 32 vCPUs (AMD EPYC).", "LAK bands of the doped cell in VASP (48 atoms): 831 s on 32 vCPUs (AMD EPYC).", "LAK bands of the undoped cell in VASP (48 atoms): 522 s on 32 vCPUs (AMD EPYC).", "HSE06 bands of the doped cell in VASP (48 atoms): 1,688 s on 32 vCPUs (Intel Xeon).", "HSE06 bands of the undoped cell in VASP (48 atoms): 1,216 s on 32 vCPUs (AMD EPYC)."]}